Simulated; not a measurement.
{"material": "A free film of polar orthorhombic (Pca2₁) ZrO2 with (101) faces, 8 layers of cations thick, at its crystal's own lattice, with 4 × (H2O taken up) on each face of the cell", "series": ["A free film of polar orthorhombic (Pca2₁) ZrO2 with (101) faces, 8 layers of cations thick, at its crystal's own lattice, with both faces ended alike. What changes is the ending.", "A free film of a compound in the phase polar orthorhombic (Pca2₁) with (101) faces, 8 layers of cations thick, at its crystal's own lattice, with 4 × (H2O taken up) on each face of the cell. What changes is the compound.", "A free film of ZrO2 with faces that come from the fluorite cube's {110}, 8 layers of cations thick, at its crystal's own lattice, with 4 × (H2O taken up) on each face of the cell. What changes is the phase and its face.", "A free film of polar orthorhombic (Pca2₁) ZrO2 with (101) faces, 8 layers of cations thick, at its crystal's own lattice, with n × (H2O taken up) on each face of the cell. What changes is the number n.", "A free film of polar orthorhombic (Pca2₁) ZrO2 with (101) faces, 8 layers of cations thick, at its crystal's own lattice, with 4 × (H2O taken up) on each face of the cell. What changes is what cancels the polarisation's bound charge."], "method": "Plane-wave PAW DFT in VASP 6.6.1, with static nuclei and a 600 eV cutoff, on a neutral periodic film of Zr16O40H16 with 14 Å of vacuum and a dipole correction. It was cut from the crystal's r²SCAN+rVV10 structure (indexed on a cell of 5.273, 5.062 and 5.085 Å at 90.0°, 90.0° and 90.0°), with a face of 5.062 × 7.325 Å at 90.0°. Energies are on a 2×1 k-mesh that is shifted off Γ. Levels are on a 2×2 one with Γ, which can miss a band's edge, and so are HSE06's energies, as differences from r²SCAN+rVV10's. One-shot HSE06 is HSE06's energy and levels on r²SCAN+rVV10's orbitals, without self-consistency. There is no vibrational energy, substrate or electrode. The learned potential PET-MAD, with an electrostatic term of ours, relaxed 2447 arrangements of a face on 2 cuts of the crystal, with the inside held, and then 97 whole films. It also relaxed 5 starts made from the forms that like films take at another thickness or strain, in a smaller cell or in a like compound. With steps from PET-MAD, r²SCAN+rVV10 relaxed 8 structures, and this is the lowest that keeps the phase. The others ended -0.52, -0.54, -0.60, -0.61, -0.63, -0.85 and -1.44 eV from it. One that only DFT keeps may have little or no barrier against leaving its phase. No larger cell was searched, and no other phase unless this film or a like one fell into it. Every atom was free, with no symmetry. The other functionals' values are single points on that structure and on its crystal's. By our own marks, a film keeps its phase if at most a twentieth of its middle layers' bonds break, as few are new, and as vectors they lie within 0.35 Å of the crystal's on average. A bond that moves by over 1.2 Å counts as broken.", "known_errors": ["r²SCAN+rVV10's adsorption energies of water, with no vibrations, against 10 heats measured on oxides' powders: 39% off on average (our mark is 25%), and 10 are too large in size; the changes between them are 59% off (mark 50%), and 26 of 33 go the right way. This missed our marks.", "r²SCAN+rVV10's adsorption energies of water and ammonia, with no vibrations, against 6 from thermal desorption off single faces of TiO2 and MgO: 24% off on average (our mark is 25%), and 5 are too large in size; the changes between them are 40% off (mark 50%), and 6 of 6 go the right way. This met our marks.", "r²SCAN+rVV10's surface energies with water, against 7 measured on powders: 62% off on average (our mark is 25%), and 0 are too large in size; the changes between them are 92% off (mark 50%), and 13 of 17 go the right way. This missed our marks.", "The crystals' ionisation energies in HSE06, one-shot or self-consistent, against 9 from photoemission on oxides and GaN: 7% off on average (our mark is 10%), and 3 are too large in size; the changes between them are 71% off (mark 50%), and 24 of 27 go the right way. This missed our marks.", "A search with twice the effort, from another seed, found a lower form, by over 0.02 J/m², in 3 of 34 films with an ending or moved ions that keep their phase. The largest gain was 0.09 J/m², or 8% of their mean surface energy.", "The records give the forms so found, but a film with no such start may have missed as much.", "With hydrogen on the faces, the levels depend on which of several nearly tied arrangements is lowest. In 33 of our first 94 watered films with several forms, those within 0.1 eV of each other differed by over 0.5 eV in the vacuum's step, and by up to 1.9 eV, or 30% of an ionisation energy.", "In PBEsol, Quantum ESPRESSO's energies for each area differ from VASP's by 1.1% on average, in 82 of our bare films.", "On average over the 319 of our bare ZrO2 films that had both, one-shot HSE06 differs from self-consistent HSE06 by 0.2% in the energy for each area, +0.05 eV (+0.6%) in the ionisation energy and +0.12 eV (+2.4%) in the gap."], "doubts": ["Some of these results are doubtful; see the notes after them."], "thickness_at_the_crystal's_density_nm": 1.46, "r²SCAN+rVV10_phase": "Of the 81 bonds that its middle has as cut, it has broken 0, and it has made 0 new. As vectors they lie 0.21 Å from the crystal's. The coordination there is 6.4. So it keeps its phase. It is only metastable, as another film that was found lies 1.44 eV a cell (90 meV per cation) lower in r²SCAN+rVV10, at the same lattice. Of the 81 bonds that that one's middle has as cut, it has broken 15, and it has made 8 new. As vectors they lie 0.69 Å from the crystal's. The coordination there is 6.7. So it has left its phase, as it was cut. Of the compound's crystals that we calculated, each turned and strained to fit, the nearest to its middle is polar orthorhombic (Pca2₁), with the atoms a root-mean-square 0.04 Å off, and the next is non-polar orthorhombic (Pbcn), at 0.35 Å. So it may be the same phase turned or shifted.", "energies": {"about": "The film's energy over that of its crystal and the gases, for the area of its two faces, so it's their mean. The cell takes up 8 H2O, as free molecules at 0 K.", "excess_energy_J_per_m2": {"r²SCAN+rVV10": -0.316, "r²SCAN": -0.342, "PBEsol": -0.418, "LDA": -0.805, "one-shot HSE06": -0.229}, "the_compound's_usual_phase": "monoclinic (P2₁/c)", "the_film's_energy_over_that_phase's_crystal_and_the_gases_meV_per_cation": {"r²SCAN+rVV10": -56.7, "r²SCAN": -49.0, "PBEsol": -68.6, "LDA": -192.7, "one-shot HSE06": -3.9}, "its_own_crystal's_part_of_that_meV_per_cation": {"r²SCAN+rVV10": 34.8, "r²SCAN": 50.0, "PBEsol": 52.3, "LDA": 40.1, "one-shot HSE06": 62.4}, "coverage": "10.79 × (H2O taken up) per nm²", "energy_of_the_change_from_the_bare_film_eV": {"for": "each (H2O taken up)", "r²SCAN+rVV10": -1.423, "r²SCAN": -1.298, "PBEsol": -1.274, "LDA": -1.636, "one-shot HSE06": -1.162, "methods_agree_on_the_sign": "yes"}}, "r²SCAN+rVV10_stress": {"about": "The film's stress beyond its crystal's, as the mean of its two faces. It's positive where a face would shrink, and x is along the cell's first axis.", "excess_stress_N_per_m": {"xx": -1.41, "yy": -0.63, "xy": -0.41}}, "r²SCAN+rVV10_polarisation": {"the_crystal's_bound_charge_by_formal_charges": "0.91 e on each face of the cell (39 μC/cm²), positive on the bottom", "cations'_mean_shift_against_the_anions_along_x_y_and_the_normal_A": {"in_the_crystal": [0.0, -0.201, -0.208], "in_the_film's_middle": [0.013, -0.135, -0.061]}, "about_that_shift": "The film's is the crystal's, plus the mean change in each middle cation's offset from the centre of the 8 anions that are its nearest in the unstrained crystal.", "that_shift_in_the_middle_along_the_crystal's_as_percent_of_it": 48}, "levels_eV": {"the_top's_vacuum_over_the_bottom's": {"r²SCAN+rVV10": 2.91, "r²SCAN": 2.91, "PBEsol": 2.73, "LDA": 2.79}, "about_the_edges": "Against the vacuum beside each face. The film's own edges are its last filled and first empty levels, wherever in the film they lie. The crystal's edges are those of the bulk, placed by the mean potential at the middle layers' cations, so they leave out surface states and confinement.", "the_film's_own_edges": {"r²SCAN+rVV10": {"top": {"ionisation_energy": 6.86, "electron_affinity": 3.66}, "bottom": {"ionisation_energy": 3.96, "electron_affinity": 0.76}, "gap": 3.2}, "one-shot HSE06": {"top": {"ionisation_energy": 7.66, "electron_affinity": 3.21}, "bottom": {"ionisation_energy": 4.75, "electron_affinity": 0.31}, "gap": 4.44}}, "the_crystal's_edges": {"r²SCAN+rVV10": {"top": {"ionisation_energy": 7.52, "electron_affinity": 3.14}, "bottom": {"ionisation_energy": 4.62, "electron_affinity": 0.23}, "gap": 4.38}, "one-shot HSE06": {"top": {"ionisation_energy": 8.27, "electron_affinity": 2.67}, "bottom": {"ionisation_energy": 5.36, "electron_affinity": -0.24}, "gap": 5.6}}, "change_in_the_crystal's_ionisation_energy_from_the_bare_film_as_the_faces'_mean": {"r²SCAN+rVV10": -0.72, "one-shot HSE06": -0.71, "methods_agree_on_the_sign": "yes"}}, "r²SCAN+rVV10_structure": {"about": "Coordinations are Hoppe's effective ones, with their weighted bond lengths. An anion's charge is Bader's, with its hydrogens'. A face's anions are those down to 1.2 Å under its outer layer of cations.", "space_group_within_0.05_A": "P1", "its_cut_leaves_two_like_faces": false, "the_crystal": {"coordination": 6.8, "bond_A": 2.148, "bader_charge_e": 2.68, "anions": ["4 O on 3 cations at 2.12 Å, -1.33 e", "4 O on 4 cations at 2.19 Å, -1.35 e"]}, "layers_of_cations_from_the_top": {"coordination": [6.5, 6.7, 6.3, 6.5, 6.3, 6.5, 6.4, 6.4], "bond_A": [2.139, 2.144, 2.131, 2.136, 2.129, 2.138, 2.134, 2.128], "bader_charge_e": [2.71, 2.69, 2.68, 2.69, 2.68, 2.68, 2.68, 2.71]}, "spacings_between_them_A": [1.866, 1.842, 1.853, 1.843, 1.858, 1.871, 1.718], "their_changes_from_the_crystal's_percent": [2.0, 0.7, 1.2, 0.7, 1.5, 2.3, -6.1], "each_face's_anions_and_any_foreign_ones_inside": {"top": ["3 O on 3 cations at 2.11 Å, -1.32 e", "2 OH on 1 cation at 2.10 Å, -0.67 e", "2 OH on 2 cations at 2.16 Å, -0.69 e", "1 OH2 on 0 cations, +0.00 e", "1 OH2 on 1 cation at 2.27 Å, -0.02 e"], "bottom": ["2 O on 3 cations at 2.09 Å, -1.33 e", "2 OH on 1 cation at 2.10 Å, -0.70 e", "1 OH on 2 cations at 2.16 Å, -0.69 e", "1 OH on 3 cations at 2.29 Å, -0.70 e", "1 OH2 on 0 cations, -0.02 e", "1 OH2 on 1 cation at 2.31 Å, -0.02 e"]}, "cell_A": [[5.062, 0.0, 0.0], [0.0, 7.325, 0.0], [0.0, 0.0, 35.3]], "fractional_positions": {"H": "0.7056 0.9740 0.8021; 0.5631 0.8636 0.7702; 0.5050 0.1397 0.7613; 0.9064 0.3733 0.7521; 0.4937 0.5996 0.7427; 0.2960 0.2722 0.7390; 0.1093 0.9596 0.7152; 0.0644 0.5155 0.7044; 0.6657 0.7829 0.2967; 0.8548 0.3425 0.2931; 0.6762 0.0543 0.2687; 0.0319 0.1462 0.2566; 0.3559 0.6768 0.2538; 0.4226 0.1246 0.2452; 0.2473 0.4097 0.2380; 0.1809 0.3177 0.1979", "O": "0.5420 0.9685 0.7884; 0.4887 0.2436 0.7427; 0.5851 0.7127 0.7380; 0.9994 0.3357 0.7296; 0.9280 0.9683 0.7070; 0.0671 0.6040 0.6827; 0.5629 0.4742 0.6801; 0.4812 0.0020 0.6789; 0.0461 0.2338 0.6524; 0.4499 0.7351 0.6325; 0.9318 0.8422 0.6300; 0.5130 0.2535 0.6259; 0.9484 0.4900 0.5981; 0.5222 0.9865 0.5807; 0.0473 0.0962 0.5766; 0.4717 0.5201 0.5755; 0.0398 0.7500 0.5442; 0.4719 0.2481 0.5294; 0.9472 0.3555 0.5239; 0.5173 0.7778 0.5225; 0.9507 0.0110 0.4920; 0.5191 0.5039 0.4770; 0.0430 0.6101 0.4710; 0.4714 0.0414 0.4708; 0.0460 0.2698 0.4390; 0.4810 0.7683 0.4262; 0.9598 0.8666 0.4192; 0.5268 0.2945 0.4180; 0.9810 0.5209 0.3816; 0.5082 0.0174 0.3717; 0.4842 0.5606 0.3704; 0.0209 0.1246 0.3644; 0.0427 0.7947 0.3337; 0.4152 0.2879 0.3244; 0.5312 0.7900 0.3160; 0.8753 0.4302 0.3135; 0.9628 0.0923 0.2798; 0.2759 0.5703 0.2648; 0.4812 0.0305 0.2631; 0.2278 0.2892 0.2235", "Zr": "0.7307 0.2221 0.6889; 0.6996 0.7487 0.6829; 0.2673 0.4770 0.6363; 0.2627 0.0070 0.6298; 0.7384 0.7406 0.5844; 0.7311 0.2682 0.5773; 0.2591 0.0000 0.5312; 0.2628 0.5271 0.5255; 0.7387 0.2598 0.4784; 0.7348 0.7867 0.4739; 0.2638 0.5179 0.4262; 0.2645 0.0464 0.4208; 0.7452 0.7790 0.3747; 0.7163 0.3000 0.3663; 0.2413 0.5513 0.3234; 0.2568 0.0290 0.3202"}}, "notes_on_the_results": {"doubts": ["By formal charges, the crystal's polarisation and any moved ions leave over 11 μC/cm² on each face. So its energy and stress include those of the field and the changed polarisation throughout it, and aren't its faces' own.", "Any faces with which it leaves its phase are passed over, so its faces needn't be those that it has at other thicknesses.", "The bare film that its change counts from is only metastable, 0.24 J/m² over one that has left the phase, in r²SCAN+rVV10.", "No barrier towards the lower film was calculated, so this one may only rest on a shoulder on the way there.", "Some of its molecules are on no cation, and can turn at little cost, so its levels and the vacuum's step are those of just one of many nearly tied arrangements."]}, "run_times": ["a crystal's r²SCAN+rVV10 relaxation in VASP, with steps from PET-MAD, 10 runs (12 to 24 atoms): 274 to 1,537 s each on 16 vCPUs (AMD EPYC, Intel Xeon).", "a search of the faces with the learned potential PET-MAD, 6 runs (48 to 72 atoms): 233 to 1,935 s each on 16 vCPUs (AMD EPYC, Intel Xeon).", "a film's r²SCAN+rVV10 relaxation in VASP, with steps from PET-MAD, 18 runs (48 to 72 atoms): 327 to 2,246 s each on 16 vCPUs (AMD EPYC, Intel Xeon).", "relaxations with the learned potential PET-MAD, 8 runs (48 to 72 atoms): 41 to 286 s each on 8 vCPUs (AMD EPYC, Intel Xeon).", "a film's single points in VASP, in r²SCAN+rVV10, r²SCAN, PBEsol and the LDA, with Bader's charges by critic2, 2 runs (48 to 72 atoms): 730 to 1,102 s each on 16 vCPUs (AMD EPYC).", "a film's one-shot HSE06 single point in VASP, after one in r²SCAN+rVV10, 2 runs (48 to 72 atoms): 880 to 1,233 s each on 16 vCPUs (AMD EPYC).", "a crystal's single points in VASP, in r²SCAN+rVV10, r²SCAN, PBEsol and the LDA, with Bader's charges by critic2 (12 atoms): 180 s on 8 vCPUs (AMD EPYC).", "a crystal's one-shot HSE06 single point in VASP, after one in r²SCAN+rVV10, 3 runs (12 atoms): 143 to 197 s each on 8 vCPUs (AMD EPYC, Intel Xeon).", "a crystal's single points in VASP, in r²SCAN+rVV10, r²SCAN, PBEsol and the LDA, with Bader's charges by critic2, 2 runs (12 atoms): 179 to 240 s each on 16 vCPUs (AMD EPYC).", "a film's HSE06 single point in VASP, after one in r²SCAN+rVV10 (48 atoms): 4,817 s on 32 vCPUs (Intel Xeon).", "a crystal's HSE06 single point in VASP, after one in r²SCAN+rVV10 (12 atoms): 1,358 s on 32 vCPUs (AMD EPYC).", "a crystal's r²SCAN+rVV10 relaxation in VASP, with steps from PET-MAD, 2 runs (12 atoms): 330 to 446 s each on 8 vCPUs (Intel Xeon).", "a molecule's r²SCAN+rVV10 relaxation in VASP, and its single points in the other functionals (3 atoms): 457 s on 16 vCPUs (AMD EPYC)."]}